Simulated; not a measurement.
{"formula": "CsLi2OsBr8", "space_group": "P-1", "property": "electric field gradients and quadrupole couplings", "method": {"name": "r²SCAN+rVV10", "program": "dft", "known_error": "These runs use the DFT code's usual PAW data, as the ground state did."}, "notes": ["The gradients are for atoms at rest. Vzz is the tensor's principal value of largest size. A coupling is the size of eQVzz/h, for the isotope's tabulated quadrupole moment Q (Stone, IAEA, INDC(NDS)-0833, 2021). A site's number counts its element's sites in the structure's order.", "Spin–orbit coupling is left out, which can move the gradients at and beside Os. In our tests it moved some heavy elements' by next to nothing, and Bi's in Bi₂Se₃ by over half.", "We haven't compared a gradient at Os with measurement, so the known error doesn't cover it.", "The gradients are those of the magnetic state, whose order, uneven filling of the orbitals or slight distortion can give a site a gradient or an asymmetry that the structure's symmetry forbids. Where it makes a site's atoms differ, the largest is given. An NQR line leaves out the hyperfine field of that order, which would split it.", "The gradient at Os depends on how its open d shell is filled, which spin–orbit coupling, left out here, can change. In our tests on four salts of Fe with nearly degenerate d orbitals, the splittings were mostly 1.6 to 3 times too large.", "The remaining notes are on the crystal's structure and ground state.", "Without a U, the gap in r²SCAN+rVV10 of a compound with moments on an open d shell can be several times too narrow.", "With spin–orbit coupling a gap in r²SCAN+rVV10 is usually too narrow, so it needn't be nearer the real one than the gap without.", "The magnetic orders were compared without spin–orbit coupling, which is strong on Os, and can change which is lowest.", "r²SCAN+rVV10 can choose the wrong magnetic order, or give one to a crystal that really has none."], "caution": "Some of these results are doubtful; see the notes after them.", "values": {"sites": {"Cs": {"Vzz_1e21_V_per_m2": -4.62, "asymmetry": 0.12, "isotope": "133Cs", "quadrupole_coupling_size_MHz": 0.383, "highest_NQR_line_MHz": 0.082}, "Li": {"Vzz_1e21_V_per_m2": -0.085, "asymmetry": 0.76, "isotope": "7Li", "quadrupole_coupling_size_MHz": 0.082, "highest_NQR_line_MHz": 0.045}, "Os": {"Vzz_1e21_V_per_m2": -12.6, "asymmetry": 0.21, "Vzz_axis": "towards a neighbouring Br", "isotope": "189Os", "quadrupole_coupling_size_MHz": 263, "highest_NQR_line_MHz": 132}, "Br1": {"Vzz_1e21_V_per_m2": 41.4, "asymmetry": 0.16, "isotope": "79Br", "quadrupole_coupling_size_MHz": 309, "highest_NQR_line_MHz": 155}, "Br2": {"Vzz_1e21_V_per_m2": 35.3, "asymmetry": 0.04, "isotope": "79Br", "quadrupole_coupling_size_MHz": 263, "highest_NQR_line_MHz": 132}, "Br3": {"Vzz_1e21_V_per_m2": 40.4, "asymmetry": 0.16, "isotope": "79Br", "quadrupole_coupling_size_MHz": 301, "highest_NQR_line_MHz": 151}, "Br4": {"Vzz_1e21_V_per_m2": -2.41, "asymmetry": 0.85, "isotope": "79Br", "quadrupole_coupling_size_MHz": 18.0, "highest_NQR_line_MHz": 10.0}}}, "structure": {"cell": {"a": 6.558, "b": 6.784, "c": 8.286, "alpha": 74.59, "beta": 85.22, "gamma": 83.88}, "sites": [["Cs", "1a", 0, 0, 0], ["Li", "2i", 0.4659, 0.4697, 0.8319], ["Os", "1g", 0, 0.5, 0.5], ["Br", "2i", 0.0719, 0.5416, 0.7788], ["Br", "2i", 0.2135, 0.1751, 0.5504], ["Br", "2i", 0.2999, 0.6939, 0.3732], ["Br", "2i", 0.4718, 0.2131, 0.1059]], "relaxed_in": "r²SCAN+rVV10", "starting_structure": "a calculated one from the Alexandria database"}, "ground_state": {"method": "r²SCAN+rVV10", "program": "dft", "energy_above_hull_meV_per_atom": 49, "magnetic_order": "antiferromagnetic"}, "notes_on_the_results": {"notes": ["By Löwdin's projections in the DFT code, Os's d orbitals hold 6.35 electrons, and dxy + dx²−y² − (dxz + dyz)/2 − dz² is −0.05, with z along the axis of Vzz. These counts move charge from anions to cations, so they compare only between sites with like neighbours, and to about 0.03 electron. A positive imbalance makes Vzz more positive, but uneven p orbitals, which aren't counted, often outweigh it.", "Where the asymmetry is near 1, Vzz's sign and axis say little."]}, "run_times": {"this_property": ["r²SCAN+rVV10 single point with electric field gradients (24 atoms, 60 k-points, spin-polarised): 3.3 min on 4 vCPUs (Intel Xeon).", "r²SCAN+rVV10 single point (24 atoms, 60 k-points, spin-polarised): 2.2 min on 16 vCPUs (Intel Xeon).", "Together these used 48 vCPU-minutes."]}}